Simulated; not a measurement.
{"formula": "Bi2InCrO6", "space_group": "P2_1/c", "property": "surface energy and band edges", "of": {"face": "(1 0 -1)", "termination": "2 O, with O at 0.39 Å, Bi2InCr at 1.00 Å, O at 1.61 Å, 2 O at 2.00 Å and O at 2.70 Å beneath it as cut"}, "method": {"name": "r²SCAN+U (U = 1 eV on Cr) on a slab, with HSE06 for the band edges that are marked so", "program": "dft", "known_error": "Magnets with a gap are untested, and on ten faces of other crystals ionisation energies were on average 0.8 eV too low in r²SCAN and 0.4 eV off in HSE06, and up to 1.7 and 1.1 too low. No slab in those tests had a U."}, "notes": ["The slab was started in the crystal's magnetic order, and no other was tried at the face.", "The moments are sizes, for each element's outermost atoms, however deep those lie. Each is within a sphere whose radius is about 0.4 of its atom's shortest bond, so a change in that bond at the face changes the value by that alone.", "The cut breaks 4.3 Bi–O (2.23 Å), 4.3 Cr–O (2.02 Å) and 4.3 In–O (2.19 Å) bonds per nm², besides 8.6 Bi–O (2.71 to 2.84 Å) contacts, for the two new faces together.", "With a U, the d or f electrons at a face may have several states, and no other was sought.", "The slab is bare and stoichiometric. A learned potential (PET-OMat) chose its cut and starting positions, from which r²SCAN+U relaxed it, with its middle held. A reconstruction may have been missed.", "The remaining notes are on the crystal's structure and ground state.", "In our tests on oxides, the gap in r²SCAN with a U missed measured ones by 0.5 eV on average, and was about as often too wide as too narrow.", "With spin–orbit coupling a gap in r²SCAN+U is usually too narrow, so it needn't be nearer the real one than the gap without.", "r²SCAN+U can choose the wrong magnetic order, or give one to a crystal that really has none."], "caution": "The crystal's structure or ground state is in some doubt; see the notes after the results.", "values": {"surface_energy_J_per_m2": 1.01, "ionisation_energy_eV": 5.04, "electron_affinity_eV": 3.15, "ionisation_energy_hse06_eV": 5.61, "electron_affinity_hse06_eV": 2.81, "gap_at_face_eV": 1.89, "tensile_surface_stress_averaged_over_directions_N_per_m": 0.2, "outer_atoms_move_out_from_slab_middle_A": {"O": {"least": -0.27, "greatest": -0.15}}, "moment_within_spheres_of_topmost_atoms_μB": {"Cr": 2.33}, "their_moment_within_spheres_in_the_crystal_μB": {"Cr": 2.46}}, "structure": {"cell": {"a": 5.473, "b": 5.841, "c": 9.632, "beta": 124.46}, "sites": [["Bi", "4e", 0.2348, 0.0469, 0.7448], ["In", "2a", 0, 0, 0], ["Cr", "2d", 0.5, 0, 0.5], ["O", "4e", 0.1452, 0.1785, 0.4554], ["O", "4e", 0.2692, 0.7047, 0.4443], ["O", "4e", 0.3722, 0.0371, 0.2605]], "relaxed_in": "r²SCAN+U (U = 1 eV on Cr)", "starting_structure": "a calculated one from the Alexandria database", "slab": {"atoms": 60, "thickness_A": 16.4, "surface_cell": {"a": 5.84, "b": 7.94, "gamma": 90.0}}}, "ground_state": {"method": "r²SCAN+U", "program": "dft", "energy_above_hull_meV_per_atom": 45, "magnetic_order": "ferromagnetic", "kind_of_order_is_decided_in_this_method": false}, "notes_on_the_results": {"notes": ["The values leave out spin–orbit coupling, which takes the crystal's gap from 1.89 to 1.69 eV, and can move both band edges.", "Another cut of this face gives 1.06 J/m².", "The remaining notes are on the crystal's structure and ground state.", "The magnetic order is undecided, since the lowest states are too close to rank with confidence.", "The gap depends on the order: in r²SCAN+U and on the same k-points, another state, with opposed spins and no net moment, has a gap that is 0.30 eV wider."]}, "run_times": {"this_property": ["The learned potential PET-OMat, first guess at the structure, which DFT may not use (20 atoms): 10 s on 4 vCPUs (AMD EPYC).", "The learned potential PET-OMat, screening and relaxations of candidate slabs, 3 runs (at most 96 atoms): from 59 s (1 face) to 4.3 min (14 faces) on 16 vCPUs, summing to 6.3 min.", "r²SCAN+U relaxation in a fixed cell, 8 runs (9 k-points, spin-polarised, cell with vacuum): from 53 s (60 atoms, 8 steps) to 2.2 min (60 atoms, 7 steps) on 16 vCPUs, summing to 13 min.", "r²SCAN+U single point, 15 runs (spin-polarised): from 13 s (20 atoms, 60 k-points) to 1.8 min (60 atoms, 16 k-points, cell with vacuum) on 16 vCPUs, summing to 13 min.", "r²SCAN+U single point with band energies, 4 runs (60 atoms, spin-polarised, cell with vacuum): from 3.9 min (12 k-points, bands at 22 k-points) to 6.5 min (12 k-points, bands at 29 k-points) on 16 vCPUs (Intel Xeon), summing to 21 min.", "r²SCAN+U single point with band energies (20 atoms, 36 k-points, bands at 1 k-point, spin-polarised): 32 s on 4 vCPUs (Intel Xeon).", "HSE06 single point with band energies (20 atoms, 36 k-points, bands at 4 k-points, spin-polarised): 2.1 min on 16 vCPUs (Intel Xeon).", "HSE06 single point, 4 runs (40 atoms, spin-polarised, cell with vacuum): from 3.9 min (9 k-points) to 6.2 min (6 k-points) on 16 vCPUs (Intel Xeon), summing to 21 min.", "Together these used 20 vCPU-hours.", "These runs were for 4 cuts of its faces together."]}}